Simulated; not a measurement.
{"formula": "La8CuAg2", "space_group": "C2/m", "property": "orbital make-up of the electronic states", "method": {"name": "r²SCAN, with Löwdin's projections of the states", "program": "our DFT code", "known_error": "In our tests on 61 crystals, our DFT code and VASP agreed within 0.05 eV on a centre and 1 point on a share nine times in ten, but another choice of orbitals often changes a share by 10 to 60% of itself, and typically moves a centre by 0.1 eV, or by 0.3 for an early metal's d and 0.7 for a metal's p."}, "notes": ["Our DFT code projects the states on free atoms' orbitals, made orthogonal by Löwdin's method, and our own script averages over energy, so counts and shares are approximate.", "A shell's centre is the mean energy of the middle 80% of its filled states, over all its element's atoms, and its marks are the means around their 10% and 90% points. Its count includes its share of the bonds, so a formally empty shell has one too.", "Energies are from the Fermi level, and states are counted down to −12 eV, or −17 for La 5d. A shell may have gaps between its marks, so its centre is a mean and needn't be a level. Weight in a distant band can pull a mark far out, and the centre too.", "Densities of states are of both spins, and are converged to about 5%, except beside narrow peaks and in dips. Those at the Fermi level are averaged over about 0.1 eV, so beside a steep edge they take in its tail.", "The rest of the states lies in shells that aren't named, such as most elements' outer s, or in no orbital, as between the atoms. Most metals' empty p shells aren't projected on, so their neighbours' counts and shares take in part of that weight.", "The d shell of La is wide enough to take in part of the neighbours' states, so its weight in the filled states and at the Fermi level can be too high.", "The f shell of La is empty in the free atom, so its count is mixed in from other states, and its weight in the filled states and at the Fermi level depends much on the projection."], "structure": {"cell": {"a": 19.062, "b": 5.363, "c": 7.071, "beta": 109.89}, "sites": [["La", "4i", 0.0874, 0, 0.4596], ["La", "4i", 0.1666, 0, 0.0087], ["La", "4i", 0.2978, 0, 0.6744], ["La", "4i", 0.4811, 0, 0.2071], ["Cu", "2a", 0, 0, 0], ["Ag", "4i", 0.3302, 0, 0.2697]], "relaxed_in": "r²SCAN", "starting_structure": "a calculated one from the Alexandria database"}, "values": {"filled_shells": {"La 5d": {"electrons_per_atom": 2.3, "centre_eV": -1.18, "lower_mark_eV": -3.5, "upper_mark_eV": -0.2}, "La 4f": {"electrons_per_atom": 0.1, "centre_eV": -0.91, "lower_mark_eV": -3.8, "upper_mark_eV": -0.1}, "Cu 3d": {"electrons_per_atom": 9.7, "centre_eV": -3.09, "lower_mark_eV": -3.2, "upper_mark_eV": -2.9}, "Ag 4d": {"electrons_per_atom": 9.7, "centre_eV": -5.16, "lower_mark_eV": -5.3, "upper_mark_eV": -5.1}}, "states_at_the_fermi_level_per_eV_per_atom": 0.91, "mean_states_per_eV_per_atom_in_ranges_from_the_fermi_level": {"−1.5 to 0 eV": 1.04, "−0.3 to 0 eV": 0.93, "0 to 0.3 eV": 1.15, "0 to 1.5 eV": 1.57}, "shares_at_the_fermi_level_percent": {"La 5d": 74, "La 4f": 9, "Cu 3d": 1, "Ag 4d": 1, "the rest": 15}, "states_at_the_fermi_level_per_eV_per_atom_of_its_element": {"La 5d": 0.93, "La 4f": 0.11, "Cu 3d": 0.12, "Ag 4d": 0.052}}, "ground_state": {"method": "r²SCAN", "program": "our DFT code", "energy_above_hull_meV_per_atom": 12, "magnetic_order": "none"}, "notes_on_the_results": {"notes": ["Within 1.5 eV of the Fermi level the density of states, per eV and atom and averaged over about 0.1 eV, is highest (2.55) at the upper end of that range. Within 1.5 eV of the Fermi level it is lowest (0.88) at −1.40 eV."]}, "run_times": {"this_property": ["Our DFT code, r²SCAN single point with density of states (11 atoms, 294 k-points, 1,690-point k-mesh for the density of states): 1.9 min on 16 vCPUs (AMD EPYC)."]}}